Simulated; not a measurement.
{"series": "Ions by the loss of AsH3 from GaMeₙ(AsH3), in the gas", "what_changes": "the number of Me ligands, n", "about": "These values are gathered from the members' own records, and the series may have further members that aren't given here. A pair of members is compared in the methods that have both. The methods disagree on it if two put it in opposite orders, each by more than any stated margin, and it's otherwise too close to tell if one is within that margin. Signs are counted likewise. A percentage is null where the mean size is within the margin. Agreement between methods doesn't show that they're right.", "quantities": [{"quantity": "the threshold at 0 K of dissociative ionisation, in eV", "methods_and_checks": ["A threshold is the least energy that an electron has to bring for the parts at rest, with no barrier or resonance calculated, and a negative one means that the step gives out energy. Single points in PySCF, in a triple-zeta basis with diffuse functions (quadruple zeta for CCSD(T)), on ωB97X-D3(BJ) structures, with a shared spin–orbit shift and, unless the value is vertical, zero-point energy. A member may never have been made. Each ion has the lowest form that any start reached. Other isomers weren't searched for, and may lie lower. The check that follows covers only the members that are marked as within it. On 16 measured thresholds of dissociative ionisation (of halomethanes, three hydrides and three carbonyls), ωB97M-V is off by a mean of 0.25 eV (2.1%), which passes the limit of 3% that was set beforehand, as do its trends."], "members": [{"member": "e⁻ + Ga(AsH3) → Ga⁺ + AsH3 + 2 e⁻", "ωB97M-V": 6.0, "PBE0-D3(BJ)": 6.29, "r²SCAN-D4": 6.43, "B2GP-PLYP-D3(BJ)": 6.16, "CCSD(T)": 6.07}, {"member": "e⁻ + GaMe(AsH3) → GaMe⁺ + AsH3 + 2 e⁻", "ωB97M-V": 7.89, "PBE0-D3(BJ)": 7.85, "r²SCAN-D4": 7.83, "B2GP-PLYP-D3(BJ)": 7.9, "CCSD(T)": 7.95}, {"member": "e⁻ + GaMe2(AsH3) → GaMe2⁺ + AsH3 + 2 e⁻", "ωB97M-V": 6.04, "PBE0-D3(BJ)": 6.18, "r²SCAN-D4": 6.28, "B2GP-PLYP-D3(BJ)": 6.12, "CCSD(T)": 6.16}, {"member": "e⁻ + GaMe3(AsH3) → GaMe3⁺ + AsH3 + 2 e⁻", "ωB97M-V": 8.78, "PBE0-D3(BJ)": 8.71, "r²SCAN-D4": 8.6, "B2GP-PLYP-D3(BJ)": 8.82, "CCSD(T)": 8.89}], "agreement": {"margin": 0.05, "all methods": {"on_each_member's_sign": {"agree": 4, "disagree": 0}, "on_each_pair's_order": {"agree": 5, "disagree": 1}}, "PBE0-D3(BJ) against ωB97M-V": {"on_each_member's_sign": {"agree": 4, "disagree": 0}, "on_each_pair's_order": {"agree": 5, "disagree": 0, "too_close_to_tell": 1}, "mean_difference": 0.08, "mean_absolute_difference_as_percent_of_the_mean_size": 1.9, "mean_absolute_difference_in_changes_between_members_as_percent_of_their_mean_size": 12.4}, "r²SCAN-D4 against ωB97M-V": {"on_each_member's_sign": {"agree": 4, "disagree": 0}, "on_each_pair's_order": {"agree": 5, "disagree": 0, "too_close_to_tell": 1}, "mean_difference": 0.108, "mean_absolute_difference_as_percent_of_the_mean_size": 3.2, "mean_absolute_difference_in_changes_between_members_as_percent_of_their_mean_size": 20.9}, "B2GP-PLYP-D3(BJ) against ωB97M-V": {"on_each_member's_sign": {"agree": 4, "disagree": 0}, "on_each_pair's_order": {"agree": 5, "disagree": 0, "too_close_to_tell": 1}, "mean_difference": 0.0725, "mean_absolute_difference_as_percent_of_the_mean_size": 1.0, "mean_absolute_difference_in_changes_between_members_as_percent_of_their_mean_size": 4.8}, "CCSD(T) against ωB97M-V": {"on_each_member's_sign": {"agree": 4, "disagree": 0}, "on_each_pair's_order": {"agree": 5, "disagree": 0, "too_close_to_tell": 1}, "mean_difference": 0.09, "mean_absolute_difference_as_percent_of_the_mean_size": 1.3, "mean_absolute_difference_in_changes_between_members_as_percent_of_their_mean_size": 2.2}}}, {"quantity": "the threshold at 0 K of dissociative attachment, with the electron on what remains, in eV", "methods_and_checks": ["A threshold is the least energy that an electron has to bring for the parts at rest, with no barrier or resonance calculated, and a negative one means that the step gives out energy. Single points in PySCF, in a triple-zeta basis with diffuse functions (quadruple zeta for CCSD(T)), on ωB97X-D3(BJ) structures, with a shared spin–orbit shift and, unless the value is vertical, zero-point energy. A member may never have been made. Each ion has the lowest form that any start reached. Other isomers weren't searched for, and may lie lower. Thresholds of attachment aren't checked against measurements."], "members": [{"member": "e⁻ + Ga(AsH3) → Ga⁻ + AsH3", "note": "One determinant may give only part of the spin–orbit lowering of the free Ga⁻, so thresholds that produce it may be too high.", "ωB97M-V": -0.09, "PBE0-D3(BJ)": -0.08, "r²SCAN-D4": -0.15, "B2GP-PLYP-D3(BJ)": 0.04, "CCSD(T)": -0.15}, {"member": "e⁻ + GaMe2(AsH3) → GaMe2⁻ + AsH3", "ωB97M-V": -0.83, "PBE0-D3(BJ)": -0.62, "r²SCAN-D4": -0.61, "B2GP-PLYP-D3(BJ)": -0.68, "CCSD(T)": -0.85}, {"member": "e⁻ + GaMe3(AsH3) → GaMe3⁻ + AsH3", "ωB97M-V": 0.4, "PBE0-D3(BJ)": 0.39, "r²SCAN-D4": 0.29, "B2GP-PLYP-D3(BJ)": 0.48, "CCSD(T)": 0.33}], "agreement": {"margin": 0.05, "all methods": {"on_each_member's_sign": {"agree": 2, "disagree": 0, "too_close_to_tell": 1}, "on_each_pair's_order": {"agree": 3, "disagree": 0}}, "PBE0-D3(BJ) against ωB97M-V": {"on_each_member's_sign": {"agree": 3, "disagree": 0}, "on_each_pair's_order": {"agree": 3, "disagree": 0}, "mean_difference": 0.07, "mean_absolute_difference_as_percent_of_the_mean_size": 17.4, "mean_absolute_difference_in_changes_between_members_as_percent_of_their_mean_size": 17.9}, "r²SCAN-D4 against ωB97M-V": {"on_each_member's_sign": {"agree": 3, "disagree": 0}, "on_each_pair's_order": {"agree": 3, "disagree": 0}, "mean_difference": 0.0167, "mean_absolute_difference_as_percent_of_the_mean_size": 29.5, "mean_absolute_difference_in_changes_between_members_as_percent_of_their_mean_size": 26.8}, "B2GP-PLYP-D3(BJ) against ωB97M-V": {"on_each_member's_sign": {"agree": 2, "disagree": 0, "too_close_to_tell": 1}, "on_each_pair's_order": {"agree": 3, "disagree": 0}, "mean_difference": 0.12, "mean_absolute_difference_as_percent_of_the_mean_size": 27.3, "mean_absolute_difference_in_changes_between_members_as_percent_of_their_mean_size": 5.7}, "CCSD(T) against ωB97M-V": {"on_each_member's_sign": {"agree": 3, "disagree": 0}, "on_each_pair's_order": {"agree": 3, "disagree": 0}, "mean_difference": -0.05, "mean_absolute_difference_as_percent_of_the_mean_size": 11.4, "mean_absolute_difference_in_changes_between_members_as_percent_of_their_mean_size": 4.1}}}]}